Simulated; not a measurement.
{"formula": "Ba4CaIr3O12", "space_group": "C2/m", "property": "relaxed structure and formation energy", "method": {"name": "r²SCAN", "program": "Our DFT code, and our DFT code for spin–orbit coupling, in r²SCAN's locally collinear form", "known_error": "On oxides and halides in our tests, it missed measured formation enthalpies by 0.07 eV per atom and volumes by 1% on average. Its competing phases and elements may have used any of our builds. Put on one zero, their energies agreed within 0.13 meV per atom in nine of ten, but about one magnetic run in fifty ended in another state."}, "notes": ["A learned potential took the relaxation's first steps, and DFT finished it. No distortion of lower symmetry was looked for, except any that an order of spins or orbitals brings, so the crystal may be unstable against one.", "The hull is built from a list of measured and predicted phases of these elements, in the same method. Most of those were relaxed by a learned potential and then loosely by DFT, which in a few left the potential's cell as it was.", "In our tests the cohesive energies of 22 transition metals missed by 0.4 eV per atom on average, and a compound carries its elements' errors in proportion.", "The states at the Fermi level are averaged over about 0.1 eV.", "A label such as Ba1 counts that element's sites, in the structure's order.", "The formation energy is relative to bcc Ba, fcc Ca, fcc Ir and O₂ molecules.", "Our list of phases has no other structure of this formula, so none was compared.", "Without a U, r²SCAN can turn an insulating oxide or halide with moments into a metal.", "The magnetic orders were compared without spin–orbit coupling, which is strong on Ir, and can change which is lowest.", "r²SCAN can give a metal moments that are too large, or that the real one lacks, and can choose the wrong order."], "structure": {"cell": {"a": 10.231, "b": 5.866, "c": 10.557, "beta": 111.73}, "sites": [["Ba", "4i", 0.1289, 0, 0.3817], ["Ba", "4i", 0.2827, 0, 0.8655], ["Ca", "2a", 0, 0, 0], ["Ir", "2d", 0, 0.5, 0.5], ["Ir", "4i", 0.4252, 0, 0.2412], ["O", "4i", 0.2351, 0, 0.1123], ["O", "4i", 0.3761, 0, 0.6113], ["O", "8j", 0.0228, 0.2665, 0.8573], ["O", "8j", 0.1192, 0.2683, 0.6364]], "relaxed_in": "r²SCAN", "before_relaxation": {"source": "a guess, made by putting other elements into another crystal's structure, and relaxing or resizing it with learned potentials", "space_group": "C2/m", "cell": {"a": 10.208, "b": 5.885, "c": 10.371, "beta": 110.13}, "sites": [["Ba", "4i", 0.1282, 0, 0.3814], ["Ba", "4i", 0.2877, 0, 0.8691], ["Ca", "2a", 0, 0, 0], ["Ir", "2d", 0, 0.5, 0.5], ["Ir", "4i", 0.4187, 0, 0.2438], ["O", "4i", 0.2267, 0, 0.1275], ["O", "4i", 0.3803, 0, 0.6199], ["O", "8j", 0.0377, 0.2668, 0.8637], ["O", "8j", 0.1197, 0.2633, 0.6284]]}}, "values": {"formation_energy_eV_per_atom": -2.108, "energy_above_hull_meV_per_atom": 2, "cohesive_energy_eV_per_atom": 5.39, "band_gap_eV": 0.0, "states_at_fermi_level_per_eV_per_atom": 0.38, "unenhanced_sommerfeld_coefficient_mJ_per_K2_per_mol_of_atoms": 0.89, "density_g_per_cm3": 7.66, "volume_Å3_per_atom": 14.71, "magnetic_order": "antiferromagnetic", "kind_of_order_is_decided_in_this_method": true, "net_moment_μB_per_formula_unit": 0.0, "formation_energy_with_spin_orbit_eV_per_atom": -2.12, "band_gap_with_spin_orbit_eV": 0.0, "states_at_fermi_level_with_spin_orbit_per_eV_per_atom": 0.4, "dimensions_of_bonding": 3, "is_polar": false, "nearest_neighbours_Å": {"Ir–O": 1.91, "Ca–O": 2.24, "Ba–O": 2.78}, "neighbours": {"Ba1 and Ba2": "12 O at 2.78 to 3.40 Å", "Ca": "6 O (4 at 2.24 and 2 at 2.25 Å) [CaO₆ octahedron]", "Ir1": "6 O (2 at 2.02 and 4 at 2.03 Å) and 2 Ir at 2.55 Å [IrO₆ octahedron, angles 84 to 96°]", "Ir2": "6 O at 1.91 to 2.05 Å and 1 Ir at 2.55 Å [IrO₆ octahedron, angles 84 to 93°]", "O1": "1 Ir at 1.92 Å, 1 Ca at 2.25 Å and 4 Ba (1 at 2.82, 2 at 2.95 and 1 at 3.40 Å)", "O2 and O4": "2 Ir at 2.02 to 2.05 Å (77 to 78° apart) and 4 Ba at 2.78 to 3.16 Å", "O3": "1 Ir at 1.91 Å, 1 Ca at 2.24 Å and 4 Ba at 2.84 to 3.18 Å"}, "shortest_distances_of_other_pairs_Å": {"Ba–Ir": 3.53, "Ba–Ca": 3.64}, "lowest_mixture_of_other_formulas": [{"formula": "BaIrO3", "space_group": "Pnma", "share_of_atoms": 0.5, "formation_energy_eV_per_atom": -1.826, "structure_is_from": "our own calculations"}, {"formula": "Ba2CaIrO6", "space_group": "Fm-3m", "share_of_atoms": 0.5, "formation_energy_eV_per_atom": -2.393, "structure_is_from": "the Materials Project"}], "energy_above_that_mixture_meV_per_atom": 2}, "notes_on_the_results": {"notes": ["The values with spin–orbit coupling rest on a further run, with no atom moved and the spins started along c. All the others leave it out. In our tests on six compounds, our DFT code and VASP differed by 0.01 eV per atom on average in the coupling's effect on the formation energy. The states vary steeply with energy near the Fermi level, so their average can be far from the density at that level itself.", "Through its 12 O, Ba1 shares faces with 7 Ba, 1 Ca and 6 Ir, and corners with 9 Ba and 3 Ir. Through its 12 O, Ba2 shares faces with 7 Ba, 3 Ca and 4 Ir, and corners with 9 Ba and 3 Ir. Through its 6 O, Ca shares faces with 8 Ba, and corners with 6 Ir. Through its 6 O, Ir1 shares faces with 6 Ba and 2 Ir, and corners with 6 Ba. Through its 6 O, Ir2 shares faces with 7 Ba and 1 Ir, and corners with 3 Ba and 3 Ca.", "The BaIrO₃ in the mixture lies 11 meV per atom below a measured form, which is in space group C2/m (COD 4124001).", "The spins' common axis was held where it started, and another may be lower in energy.", "With spin–orbit coupling, Ir's spin density can point many ways within each atom, and r²SCAN has no unique form for that. The run with it takes the locally collinear form, which follows the spin's direction at each point. The gap and Ir's spin can depend strongly on that choice, and on the code. The projected form, which is our DFT code's default and takes only the spin along one axis, tends to give narrower gaps, and the multicollinear form wider ones. None is known to be the most accurate. We haven't tested this form's energies or densities of states against another code."]}, "run_times": {"relaxation_and_ground_state": ["The learned potential PET-MAD, first guess at the structure, which DFT may not use (20 atoms): 12 s on 4 vCPUs (AMD EPYC).", "Our DFT code, r²SCAN single point (20 atoms, 32 k-points, spin-polarised): 20 s on 4 vCPUs (AMD EPYC).", "Our DFT code, r²SCAN single point, 19 runs: from 7 s (20 atoms, 108 k-points, light settings) to 93 s (40 atoms, 200 k-points, spin-polarised) on 16 vCPUs (AMD EPYC), summing to 9.4 min.", "Our DFT code, r²SCAN relaxation, 3 runs (spin-polarised): from 55 s (20 atoms, 147 k-points, 9 steps) to 92 s (40 atoms, 80 k-points, 6 steps) on 16 vCPUs (AMD EPYC), summing to 3.6 min.", "Our DFT code, r²SCAN single point with band energies (40 atoms, 200 k-points, bands at 136 k-points, spin-polarised): 3.3 min on 16 vCPUs (Intel Xeon).", "Our DFT code, r²SCAN single point (40 atoms, 50 k-points, with the density of states on a finer mesh, spin-polarised): 3.3 min on 16 vCPUs (Intel Xeon).", "Our DFT code, r²SCAN+SOC single point (40 atoms, 50 k-points, with the density of states on a finer mesh): 35 min on 16 vCPUs (Intel Xeon).", "Together these used 15 vCPU-hours."]}}